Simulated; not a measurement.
{"formula": "CaRuSn4", "space_group": "I4/mcm", "property": "electric field gradients and quadrupole couplings", "method": {"name": "r²SCAN", "program": "dft", "known_error": "In our tests on 74 crystals, 83 quadrupole couplings of various elements lay typically 10% from the measured ones, and within 25% four times in five, though small ones can be far off."}, "notes": ["The gradients are for atoms at rest. Vzz is the tensor's principal value of largest size. A coupling is the size of eQVzz/h, for the isotope's tabulated quadrupole moment Q (Stone, IAEA, INDC(NDS)-0833, 2021).", "Spin–orbit coupling is left out, which can move the gradients at and beside Sn. In our tests it moved some heavy elements' by next to nothing, and Bi's in Bi₂Se₃ by over half."], "caution": "Some of these results are doubtful; see the notes after them.", "structure": {"cell": {"a": 6.764, "c": 12.821}, "sites": [["Ca", "4c", 0, 0, 0], ["Ru", "4a", 0, 0, 0.25], ["Sn", "16l", 0.1564, 0.6564, 0.1557]], "relaxed_in": "r²SCAN", "starting_structure": "a guess, made by putting other elements into another crystal's structure, and relaxing or resizing it with learned potentials"}, "values": {"sites": {"Ca": {"Vzz_1e21_V_per_m2": -3.46, "asymmetry": 0.0, "Vzz_axis": "along c (towards a neighbouring Ru)", "isotope": "43Ca", "quadrupole_coupling_size_MHz": 3.41, "highest_NQR_line_MHz": 0.732}, "Ru": {"Vzz_1e21_V_per_m2": null}, "Sn": {"Vzz_1e21_V_per_m2": -11.1, "asymmetry": 0.92}}}, "ground_state": {"method": "r²SCAN", "program": "dft", "energy_above_hull_meV_per_atom": 57, "magnetic_order": "none"}, "notes_on_the_results": {"notes": ["In 10²¹ V/m², Vzz comes out as −0.11 (asymmetry 0.00) at Ru. That isn't given as a value, since it changes much with the k-points.", "At Sn, a coarser mesh of k-points may change the gradient by up to a quarter, or by 0.04 × 10²¹ V/m² where it is small.", "Where the asymmetry is near 1, Vzz's sign and axis say little."]}, "run_times": {"this_property": ["r²SCAN single point with electric field gradients (12 atoms, 800 k-points): 12 s on 16 vCPUs (AMD EPYC).", "r²SCAN single point with electric field gradients (12 atoms, 288 k-points): 13 s on 4 vCPUs (AMD EPYC).", "Together these used 4.1 vCPU-minutes."]}}